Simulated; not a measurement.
{"formula": "InGa3N4", "space_group": "Cm", "property": "vacancy", "of": {"defect": "In vacancy", "charge": 0}, "method": {"name": "r²SCAN supercell, relaxed in a fixed cell", "program": "dft", "known_error": "In 25 pure metals the vacancy's energy was 0.3 eV from the measured one on average and up to 1.1 eV off, and five vacancies other than O's in compounds with a gap were 0.2 to 1.1 eV too low; no alloy or metallic compound was checked, and of magnetic compounds only two oxides, whose O vacancies were 0.3 and 0.9 eV too high."}, "notes": ["It is in a supercell of 80 atoms that repeats every 10.2 Å.", "In the compound the chemical potential of In is at most its element's, and wherever it is lower, the vacancy costs less by as much.", "Only the neutral defect was calculated, though in a crystal with a gap a charged one may cost less.", "The remaining notes are on the crystal's structure and ground state.", "The gap in r²SCAN is typically 20 to 30% too narrow, by our tests."], "values": {"formation_energy_with_its_atom_put_in_its_element_eV": 5.85, "the_same_with_no_atom_moved_eV": 6.18, "element_as": "tetragonal In (space group I4/mmm)", "change_of_net_moment_muB": 3.0}, "structure": {"cell": {"a": 12.063, "b": 3.266, "c": 5.681, "beta": 117.8}, "sites": [["In", "2a", 0, 0, 0], ["Ga", "2a", 0.2459, 0, 0.5812], ["Ga", "2a", 0.4981, 0, 0.5038], ["Ga", "2a", 0.7542, 0, 0.0913], ["N", "2a", 0.1994, 0, 0.1997], ["N", "2a", 0.4265, 0, 0.7427], ["N", "2a", 0.6864, 0, 0.6925], ["N", "2a", 0.9374, 0, 0.2919]], "relaxed_in": "r²SCAN", "starting_structure": "an ordered model of a disordered alloy, made by putting other elements into a structure from the Materials Project or the Crystallography Open Database and relaxing it with the learned potential PET-OMat"}, "ground_state": {"method": "r²SCAN", "program": "dft", "energy_above_hull_meV_per_atom": 55, "magnetic_order": "none"}, "notes_on_the_results": {"notes": ["Relaxing moves the nearest atoms: 4 N by between 0.06 Å inwards and 0.10 Å outwards.", "The crystal's gap in r²SCAN is 1.39 eV, and the vacancy leaves 3.0 empty states in it, about 1.0 eV above the valence band.", "A learned potential (PET-OMat) gave DFT its first guess. It also pushed the atoms around this vacancy to look for other minima, and the lowest that it reached in that way led DFT to a higher form. Four further starting structures for DFT had a new bond between two of the vacancy's anions. Those gave no clearly lower form. Also relaxed: the same site from a pushed guess, 0.83 eV higher (its largest move is N's 2.34 Å, its shortest new contact is N–N at 1.20 Å and its highest filled level lies about 0.9 eV above the valence band); the same site from a starting structure with bonded anions, 1.02 eV higher (its largest move is N's 0.99 Å, its shortest new contact is N–N at 1.35 Å and its highest filled level lies about 0.6 eV above the valence band); the same site from a starting structure with bonded anions, 1.22 eV higher (its largest move is N's 1.20 Å, its shortest new contact is N–N at 1.36 Å and its highest filled level lies about 1.0 eV above the valence band)."]}, "run_times": {"this_property": ["The learned potential PET-OMat, relaxations of a supercell with a vacancy (79 atoms, 1 defect position): 43 s on 16 vCPUs (AMD EPYC).", "r²SCAN relaxation in a fixed cell, 13 runs (9 k-points): from 30 s (79 atoms, 4 steps) to 2.0 min (79 atoms, spin-polarised, 7 steps) on 16 vCPUs (AMD EPYC), summing to 16 min.", "r²SCAN single point, 16 runs (79 atoms, spin-polarised): from 36 s (9 k-points) to 1.7 min (3×3×3 k-mesh) on 16 vCPUs (AMD EPYC), summing to 14 min.", "r²SCAN single point, 2 runs (8 atoms): 11 s (90 k-points) and 17 s (270 k-points) on 4 vCPUs (Intel Xeon).", "Together these used 8.1 vCPU-hours.", "Its runs, timed or not, include those on the perfect crystal, but not any shared ones behind its element's energy."]}}